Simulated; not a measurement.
{"material": "amorphous SiO₂/largely crystalline HfO₂ with an oxide layer of 50% Dy and 50% Nd", "family": "dipole layers between amorphous silica and largely crystalline hafnia", "design": {"dopant": "Dy", "codopant": "Nd", "share": 50}, "added_cations_1e14_per_cm2": {"Dy": 3.63, "Nd": 3.63}, "method": "Learned potentials made this structure. NEP89 quenched the two films, and PET-MAD relaxed them, and then, with every mass set to 25 u, melted the middle of the stack at 5000 K, held it at 3200 K for 4.5 ps, cooled it to 1400 K in 9 ps and then to 100 K, and relaxed it. r²SCAN in our DFT code at 500 eV (PAW, Γ point, dipole correction) then relaxed it for up to 12 steps, towards 0.12 eV/Å. Atoms tagged 0 stayed where the potentials put them, and those tagged 2 moved as one body. The undoped stacks' and crystalline oxides' values were calculated beforehand in our DFT code, with the same PAW files. A threshold shift is the vacuum step of a blank, which is the same stack with a layer of HfO₂, less this stack's. The learned potential is poor for open 4f shells, so it melted Y in place of Dy, and only the DFT relaxation tells the two apart. There Dy is trivalent, with its 4f electrons held in the core, so their levels are left out of the gap. The learned potential is poor for open 4f shells, so it melted La in place of Nd, and only the DFT relaxation tells the two apart. There Nd is trivalent, with its 4f electrons held in the core, so their levels are left out of the gap.", "check_against_measurements": "This method missed its check: for six elements, differences between mean shifts were 0.32 V off, where 0.25 was allowed and predicting no change gives 0.44. That supports a large change's direction, and not its size. The other quantities are unchecked. Measured with Dy alone, in other stacks: about −0.25 V from a 1 nm cap, of which an unknown share reached the interface (Van Elshocht et al., Journal of Vacuum Science and Technology B 27, 209, 2009). No measured shift was compared for Nd.", "limits": "There is no silicon channel, gate metal or fixed charge, and the layer was put at the interface by hand. The potentials have no explicit long-range electrostatics. PET-MAD's energies favour large dipoles more than r²SCAN's do, so it probably exaggerates differences between layers. The slab's free faces can set its gap. The melt's height is fixed by an assumed volume for each oxide, which the added thickness mostly repeats.", "note": "This is one small glass. Its step scatters from glass to glass by 0.6 to 1.2 V, depending on the layer, so only the mean of many is a prediction. A state's shares are as our DFT code divides it among the atoms, and another division would give other shares.", "caution": "Some of these results are doubtful; see the notes after them.", "zero_of_the_shifts": "The blank only adds HfO₂ to HfO₂, which should shift nothing, yet its vacuum step lies 0.26 ± 0.05 V from that of the stack with no layer, for an unknown cause. So the zero of these shifts is unsure by about that much, and those from the blank were mostly more negative than the measured ones.", "threshold_shift_of_all_cells_V": {"mean": -0.592, "standard_error": 0.069, "cells": 128, "mean_from_the_stack_with_no_layer": -0.327}, "r2SCAN": {"vacuum_step_hafnia_less_silica_eV": -0.903, "slab_gap_eV": 4.29, "highest_filled_state_shares": {"Si": 0.0, "O": 0.94, "Hf": 0.05, "Dy": 0.0, "Nd": 0.0}, "lowest_empty_state_shares": {"Si": 0.02, "O": 0.48, "Hf": 0.32, "Dy": 0.02, "Nd": 0.15}, "threshold_shift_V": -0.337, "largest_force_left_eV_per_angstrom": 0.112, "dopants": {"Dy": {"effective_coordination_number": 4.98, "oxygen_bond_angstrom": 2.257, "share_of_its_oxygens_on_Si": 0.78, "share_of_its_oxygens_on_Hf": 0.39}, "Nd": {"effective_coordination_number": 5.42, "oxygen_bond_angstrom": 2.387, "share_of_its_oxygens_on_Si": 0.5, "share_of_its_oxygens_on_Hf": 0.5}}, "Si_O_Si_bridges": 37, "oxygens_on_one_Si": 22, "O_O_bonds": 0}, "structure_from_the_learned_potentials": {"cell_angstrom": [10.5, 10.5, 29.0], "elements": "Si Si O O O O Si Si O Si Si Si O O Si O O O O O Si Si Si O Si Si O O Si Si O Si O O O O O Si Si O O O O O O O O O O O Si O Si O O O Si O O O Si O O O O O O O O Si Si O O O O O Hf Hf Hf O O O Hf O O O O O Hf O Hf O Hf O O O O Hf O O Hf O Hf Hf Hf O O Hf Hf O Hf O O O O O Hf O O O O O Hf Hf Hf O Hf O Hf O O O O O O Hf O O O O O Hf O Hf Dy O O Nd Dy O Dy O O O O O O Nd Nd O Dy Nd O O", "tags": "11101110100010000010101010011111000100001110011001001010010111100110010111211111121212222121212112221222111211222212111221212112221111222222112111111111111111111111", "positions_angstrom": [[9.456, 10.452, 11.377], [7.96, 1.18, 9.084], [1.777, 5.79, 9.566], [2.651, 1.291, 7.155], [2.45, 10.114, 10.893], [1.885, 7.721, 11.836], [4.872, 6.318, 14.371], [8.625, 1.405, 6.045], [9.595, 9.51, 14.477], [2.862, 2.906, 7.085], [1.826, 6.92, 8.438], [10.411, 3.842, 5.995], [4.459, 5.691, 12.902], [6.499, 3.457, 7.318], [7.624, 4.631, 7.362], [4.256, 3.054, 6.164], [7.015, 5.874, 6.539], [8.949, 10.359, 5.623], [7.562, 7.869, 9.995], [7.37, 8.236, 5.497], [1.52, 8.81, 10.734], [3.783, 0.12, 7.192], [2.905, 3.004, 10.087], [3.461, 9.398, 6.161], [8.14, 7.845, 11.507], [7.291, 8.768, 8.703], [8.755, 1.414, 7.688], [6.93, 1.459, 16.703], [7.238, 0.007, 17.425], [7.235, 4.0, 10.191], [9.814, 0.888, 12.664], [4.89, 4.334, 12.02], [2.096, 7.242, 5.292], [6.136, 8.044, 7.813], [7.091, 1.838, 5.559], [2.763, 9.98, 16.258], [9.135, 4.276, 6.908], [0.604, 6.722, 5.779], [6.324, 7.329, 6.349], [3.176, 3.6, 8.544], [2.333, 1.412, 14.292], [8.185, 9.506, 11.832], [7.123, 2.454, 9.648], [7.843, 4.937, 8.926], [9.776, 2.42, 5.413], [7.033, 7.433, 12.609], [1.49, 8.323, 9.188], [1.421, 3.504, 6.578], [3.222, 7.095, 7.615], [8.306, 4.111, 11.381], [3.409, 7.758, 6.137], [8.639, 8.682, 7.744], [9.086, 0.488, 14.144], [4.869, 7.239, 5.628], [3.828, 1.662, 10.138], [10.0, 7.893, 5.514], [8.78, 8.806, 6.095], [5.04, 10.004, 11.172], [7.026, 10.352, 8.951], [0.23, 4.62, 12.625], [3.253, 0.866, 15.484], [5.652, 3.357, 13.039], [1.35, 2.872, 10.5], [5.224, 0.85, 6.968], [3.758, 9.966, 8.653], [0.022, 9.37, 10.993], [5.845, 4.636, 10.721], [0.204, 5.249, 5.159], [0.657, 6.54, 7.396], [3.854, 0.039, 10.21], [5.748, 2.313, 6.446], [9.118, 0.941, 10.178], [8.492, 6.73, 15.791], [6.142, 4.059, 17.941], [7.845, 2.543, 23.836], [3.384, 2.036, 16.649], [9.822, 3.236, 16.378], [4.917, 4.25, 19.621], [6.395, 7.715, 19.18], [0.708, 4.0, 15.192], [6.247, 2.666, 20.165], [2.596, 6.048, 23.83], [9.962, 8.014, 19.704], [10.287, 2.546, 23.779], [8.915, 2.662, 20.096], [7.847, 6.042, 23.831], [2.589, 9.547, 23.833], [10.241, 7.799, 21.822], [8.992, 7.795, 23.409], [8.252, 7.22, 18.936], [6.405, 9.543, 22.308], [1.026, 2.643, 20.139], [8.993, 0.792, 23.411], [0.466, 6.062, 19.955], [7.518, 4.29, 22.019], [5.868, 6.853, 17.419], [7.122, 0.715, 18.922], [3.739, 0.794, 23.409], [4.991, 0.793, 21.824], [7.52, 0.791, 22.023], [2.421, 2.564, 18.363], [4.992, 7.792, 21.822], [3.739, 7.796, 23.406], [3.742, 4.295, 23.41], [10.091, 0.938, 19.606], [6.077, 9.401, 20.262], [4.763, 0.475, 14.859], [1.156, 6.048, 22.303], [7.577, 2.683, 18.543], [5.96, 5.988, 20.123], [6.405, 6.042, 22.308], [7.519, 7.794, 22.021], [4.991, 4.293, 21.826], [10.243, 0.794, 21.823], [1.185, 0.874, 18.236], [10.288, 6.047, 23.776], [2.078, 9.516, 18.311], [0.731, 7.158, 15.308], [3.884, 2.38, 19.688], [2.269, 7.798, 22.015], [2.27, 0.797, 22.017], [3.094, 7.796, 17.881], [6.404, 2.54, 22.309], [7.228, 5.503, 16.788], [1.153, 9.548, 22.304], [8.778, 4.452, 18.004], [5.213, 0.703, 19.795], [10.283, 9.548, 23.778], [1.156, 2.546, 22.306], [2.594, 2.547, 23.835], [8.048, 3.884, 15.522], [3.534, 6.262, 15.311], [9.084, 9.766, 19.782], [9.758, 1.73, 14.947], [5.03, 9.543, 23.776], [8.992, 4.291, 23.406], [5.036, 2.543, 23.783], [5.038, 6.047, 23.782], [7.841, 9.543, 23.842], [2.27, 4.296, 22.019], [1.097, 9.426, 20.112], [10.231, 4.196, 19.649], [10.242, 4.292, 21.82], [9.706, 8.269, 16.047], [6.205, 2.241, 14.832], [0.333, 8.189, 17.817], [5.104, 7.946, 14.3], [1.708, 6.268, 13.434], [6.01, 9.51, 12.98], [3.474, 3.908, 11.361], [0.837, 2.603, 13.424], [3.276, 4.557, 18.533], [7.466, 0.623, 13.951], [9.362, 6.837, 11.73], [9.341, 1.821, 17.804], [0.794, 3.859, 17.877], [8.515, 9.706, 16.92], [8.321, 5.391, 13.407], [10.464, 4.774, 10.306], [6.02, 9.437, 17.552], [4.481, 8.503, 16.365], [1.904, 6.001, 17.147], [3.712, 10.336, 18.959], [6.135, 5.5, 14.978]]}, "structure_after_r2SCAN": {"cell_angstrom": [10.5, 10.5, 29.0], "elements": "Si Si O O O O Si Si O Si Si Si O O Si O O O O O Si Si Si O Si Si O O Si Si O Si O O O O O Si Si O O O O O O O O O O O Si O Si O O O Si O O O Si O O O O O O O O Si Si O O O O O Hf Hf Hf O O O Hf O O O O O Hf O Hf O Hf O O O O Hf O O Hf O Hf Hf Hf O O Hf Hf O Hf O O O O O Hf O O O O O Hf Hf Hf O Hf O Hf O O O O O O Hf O O O O O Hf O Hf Dy O O Nd Dy O Dy O O O O O O Nd Nd O Dy Nd O O", "tags": "11101110100010000010101010011111000100001110011001001010010111100110010111211111121212222121212112221222111211222212111221212112221111222222112111111111111111111111", "positions_angstrom": [[9.569, 10.458, 11.252], [7.962, 1.169, 9.07], [1.77, 5.761, 9.531], [2.651, 1.291, 7.155], [2.539, 10.067, 10.937], [1.949, 7.659, 11.826], [5.064, 6.342, 14.205], [8.625, 1.405, 6.045], [9.887, 9.55, 14.182], [2.862, 2.906, 7.085], [1.826, 6.92, 8.438], [10.411, 3.842, 5.995], [4.556, 5.713, 12.759], [6.499, 3.457, 7.318], [7.624, 4.631, 7.362], [4.256, 3.054, 6.164], [7.015, 5.874, 6.539], [8.949, 10.359, 5.623], [7.492, 7.85, 9.978], [7.37, 8.236, 5.497], [1.608, 8.764, 10.745], [3.783, 0.12, 7.192], [2.864, 3.014, 10.071], [3.461, 9.398, 6.161], [8.249, 7.857, 11.398], [7.291, 8.768, 8.703], [8.755, 1.414, 7.688], [7.235, 1.57, 16.464], [7.621, 0.121, 17.156], [7.222, 3.988, 10.171], [9.976, 0.956, 12.464], [4.884, 4.315, 11.917], [2.096, 7.242, 5.292], [6.136, 8.044, 7.813], [7.091, 1.838, 5.559], [2.973, 10.048, 15.918], [9.135, 4.276, 6.908], [0.604, 6.722, 5.779], [6.324, 7.329, 6.349], [3.176, 3.6, 8.544], [2.609, 1.413, 13.903], [8.292, 9.525, 11.703], [7.139, 2.438, 9.647], [7.843, 4.937, 8.926], [9.776, 2.42, 5.413], [7.267, 7.445, 12.6], [1.558, 8.323, 9.183], [1.421, 3.504, 6.578], [3.222, 7.095, 7.615], [8.268, 4.138, 11.369], [3.409, 7.758, 6.137], [8.639, 8.682, 7.744], [9.338, 0.545, 13.973], [4.869, 7.239, 5.628], [3.787, 1.678, 10.137], [10.0, 7.893, 5.514], [8.78, 8.806, 6.095], [5.143, 10.073, 11.106], [7.026, 10.352, 8.951], [0.278, 4.697, 12.472], [3.496, 0.904, 15.125], [5.591, 3.285, 12.898], [1.311, 2.874, 10.504], [5.224, 0.85, 6.968], [3.758, 9.966, 8.653], [0.114, 9.356, 10.916], [5.779, 4.579, 10.584], [0.204, 5.249, 5.159], [0.657, 6.54, 7.396], [3.893, 0.051, 10.205], [5.748, 2.313, 6.446], [9.194, 0.937, 10.068], [8.731, 6.846, 15.472], [6.43, 4.156, 17.596], [8.146, 2.666, 23.47], [3.699, 2.107, 16.248], [10.178, 3.345, 16.029], [5.219, 4.365, 19.268], [6.711, 7.832, 18.863], [1.103, 3.982, 14.818], [6.554, 2.789, 19.81], [2.896, 6.171, 23.464], [10.283, 8.129, 19.354], [10.588, 2.669, 23.413], [9.237, 2.791, 19.765], [8.148, 6.165, 23.465], [2.889, 9.67, 23.467], [10.541, 7.922, 21.456], [9.292, 7.918, 23.043], [8.572, 7.338, 18.597], [6.706, 9.666, 21.942], [1.352, 2.775, 19.769], [9.293, 0.915, 23.045], [0.816, 6.18, 19.574], [7.819, 4.413, 21.653], [6.168, 6.984, 17.11], [7.516, 0.826, 18.653], [4.04, 0.917, 23.043], [5.292, 0.916, 21.458], [7.821, 0.914, 21.657], [2.751, 2.696, 17.97], [5.292, 7.915, 21.456], [4.04, 7.919, 23.04], [4.042, 4.418, 23.044], [10.415, 1.066, 19.254], [6.367, 9.525, 19.909], [5.033, 0.44, 14.596], [1.456, 6.171, 21.937], [7.896, 2.813, 18.215], [6.295, 6.086, 19.77], [6.706, 6.165, 21.942], [7.82, 7.917, 21.655], [5.292, 4.416, 21.46], [10.543, 0.917, 21.457], [1.51, 1.016, 17.89], [10.589, 6.17, 23.41], [2.39, 9.656, 17.98], [0.975, 7.094, 15.07], [4.206, 2.492, 19.29], [2.57, 7.922, 21.648], [2.571, 0.92, 21.651], [3.439, 7.938, 17.651], [6.705, 2.663, 21.943], [7.504, 5.605, 16.495], [1.453, 9.671, 21.938], [9.076, 4.578, 17.68], [5.546, 0.822, 19.422], [10.584, 9.671, 23.412], [1.456, 2.67, 21.94], [2.895, 2.67, 23.468], [8.386, 3.985, 15.204], [3.75, 6.241, 15.162], [9.424, 9.877, 19.425], [10.091, 1.76, 14.729], [5.331, 9.666, 23.41], [9.293, 4.415, 23.04], [5.337, 2.666, 23.416], [5.338, 6.17, 23.416], [8.141, 9.666, 23.475], [2.571, 4.419, 21.653], [1.419, 9.56, 19.772], [10.547, 4.314, 19.287], [10.542, 4.416, 21.454], [10.018, 8.315, 15.734], [6.396, 2.298, 14.627], [0.679, 8.28, 17.486], [5.266, 7.966, 14.109], [1.975, 6.07, 13.314], [6.18, 9.585, 12.874], [3.4, 3.931, 11.365], [1.08, 2.592, 13.03], [3.59, 4.672, 18.174], [7.715, 0.69, 13.826], [9.474, 6.842, 11.434], [9.676, 1.963, 17.482], [1.116, 4.013, 17.515], [8.891, 9.846, 16.597], [8.576, 5.503, 13.267], [10.411, 4.837, 10.251], [6.412, 9.546, 17.26], [4.789, 8.675, 16.132], [2.206, 6.184, 16.966], [4.071, 10.481, 18.506], [6.365, 5.518, 14.725]]}, "notes_on_the_results": {"known_limit": "Where our DFT code holds a lanthanide's 4f shell in the core, it uses pslibrary's PAW files with an added f projector. That projector was set by agreement with VASP, so a repeat in VASP isn't wholly independent. "}, "run_times": ["melt and quench of 2 cells with the learned potential PET-MAD, 64 runs (164 atoms): 3,372 to 6,911 s each on 4 vCPUs (AMD EPYC).", "r²SCAN relaxation in our DFT code, 128 runs (164 atoms): 130 to 1,704 s each on 16 vCPUs (AMD EPYC, Intel Xeon).", "HSE06 single point in our DFT code, 4 runs (164 atoms): 450 to 790 s each on 16 vCPUs (AMD EPYC)."]}